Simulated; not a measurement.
{"material": "amorphous SiO₂/largely crystalline HfO₂ with an oxide layer of 50% Tc and 50% Yb", "family": "dipole layers between amorphous silica and largely crystalline hafnia", "design": {"dopant": "Tc", "codopant": "Yb", "share": 50}, "added_cations_1e14_per_cm2": {"Tc": 3.63, "Yb": 3.63}, "method": "Learned potentials made this structure. NEP89 quenched the two films, and PET-MAD relaxed them, and then, with every mass set to 25 u, melted the middle of the stack at 5000 K, held it at 3200 K for 4.5 ps, cooled it to 1400 K in 9 ps and then to 100 K, and relaxed it. r²SCAN in VASP at 420 eV (PAW, Γ point, dipole correction) then relaxed it for up to 12 steps, towards 0.12 eV/Å. Atoms tagged 0 stayed where the potentials put them, and those tagged 2 moved as one body. A threshold shift is the vacuum step of a blank, which is the same stack with a layer of HfO₂, less this stack's. The learned potential is poor for open 4f shells, so it melted Lu in place of Yb, and only the DFT relaxation tells the two apart. There Yb is trivalent, with its 4f electrons held in the core, so their levels are left out of the gap. In trials with Tc alone, no chain of bonds joined the silica to the hafnia in 8 of 11 cells. The shift of such a cell is that of two separate faces with the oxide between them, and not of a bonded gate stack. Our DFT code has no PAW file of Eu, Gd or Yb with 4f in the core, so VASP calculated these cells. The undoped ones are our DFT code's.", "check_against_measurements": "This method missed its check: for six elements, differences between mean shifts were 0.32 V off, where 0.25 was allowed and predicting no change gives 0.44. That supports a large change's direction, and not its size. The other quantities are unchecked. No measured shift was compared for Tc. No measured shift was compared for Yb.", "limits": "There is no silicon channel, gate metal or fixed charge, and the layer was put at the interface by hand. The potentials have no explicit long-range electrostatics. PET-MAD's energies favour large dipoles more than r²SCAN's do, so it probably exaggerates differences between layers. The slab's free faces can set its gap. The melt's height is fixed by an assumed volume for each oxide, which the added thickness mostly repeats.", "note": "This is one small glass. Its step scatters from glass to glass by 0.6 to 1.2 V, depending on the layer, so only the mean of many is a prediction. A state's shares are of its weight inside VASP's PAW spheres, and another division would give other shares.", "zero_of_the_shifts": "The blank only adds HfO₂ to HfO₂, which should shift nothing, yet its vacuum step lies 0.26 ± 0.05 V from that of the stack with no layer, for an unknown cause. So the zero of these shifts is unsure by about that much, and those from the blank were mostly more negative than the measured ones.", "left_out_of_the_mean_because": "the gap was under 0.2 eV", "r2SCAN": {"vacuum_step_hafnia_less_silica_eV": -2.912, "slab_gap_eV": 0.104, "highest_filled_state_shares": {"Si": 0.01, "O": 0.97, "Hf": 0.0, "Yb": 0.02, "Tc": 0.0}, "lowest_empty_state_shares": {"Si": 0.0, "O": 0.33, "Hf": 0.06, "Yb": 0.0, "Tc": 0.61}, "threshold_shift_V": 1.403, "largest_force_left_eV_per_angstrom": 1.603, "dopants": {"Tc": {"effective_coordination_number": 4.26, "oxygen_bond_angstrom": 1.768, "share_of_its_oxygens_on_Si": 0.0, "share_of_its_oxygens_on_Hf": 0.44}, "Yb": {"effective_coordination_number": 4.92, "oxygen_bond_angstrom": 2.172, "share_of_its_oxygens_on_Si": 0.41, "share_of_its_oxygens_on_Hf": 0.35}}, "Si_O_Si_bridges": 44, "oxygens_on_one_Si": 8, "O_O_bonds": 0}, "structure_from_the_learned_potentials": {"cell_angstrom": [10.5, 10.5, 31.0], "elements": "Si O O O O O O Si O Si O O Si O Si Si O O O O O O O Si O Si Si Si O Si O O Si O Si O O O Si Si O O O O O O Si Si O O O O O O Si Si O O O O O Si Si O O O O Si O Si O Si O Hf Hf O Hf Hf Hf O O Hf Hf O O Hf Hf O Hf O O O O O O O Hf O Hf Hf O O O Hf O O O O O O Hf O O Hf O O O Hf O O O Hf O O O Hf O Hf O O O O O O O Hf Hf O Hf Hf O O O O O O O Yb O O O O Tc Tc O O O O Tc Tc Yb O O Yb O O O Yb O O O O", "tags": "0001010101010001011001101010100111000001011010011110001100101100101111101222212122212212112121222111122122112211111112222221122111212121122121111111111111111111111111111111", "positions_angstrom": [[4.192, 7.309, 6.464], [10.113, 2.678, 7.14], [5.676, 0.878, 5.342], [3.148, 5.283, 12.594], [7.445, 2.252, 6.847], [4.562, 7.439, 12.552], [2.158, 2.069, 6.618], [5.907, 8.164, 11.954], [2.629, 6.923, 6.236], [9.615, 4.481, 14.071], [1.363, 6.406, 8.564], [2.56, 7.209, 10.76], [7.486, 5.762, 8.798], [6.693, 7.176, 8.685], [5.198, 10.013, 6.161], [8.382, 0.311, 9.991], [8.448, 8.192, 6.597], [7.725, 5.228, 10.299], [7.116, 7.085, 11.999], [10.499, 6.681, 6.197], [5.989, 3.708, 5.474], [0.68, 4.535, 13.503], [1.071, 9.048, 9.601], [3.377, 1.341, 7.414], [7.971, 0.853, 13.53], [1.363, 6.176, 6.936], [8.508, 1.534, 14.884], [5.959, 2.256, 6.224], [6.289, 9.468, 12.781], [1.162, 3.162, 7.3], [6.44, 9.789, 7.182], [9.728, 7.924, 13.699], [1.216, 7.425, 9.889], [1.016, 9.33, 12.185], [8.837, 1.728, 7.444], [5.156, 6.067, 6.104], [8.263, 9.516, 9.0], [6.666, 4.734, 7.844], [5.213, 7.354, 9.302], [0.317, 7.892, 12.537], [4.788, 8.552, 5.558], [3.276, 2.913, 10.861], [4.702, 6.079, 10.252], [4.737, 2.256, 7.324], [7.156, 0.634, 10.972], [1.644, 3.34, 8.855], [6.424, 5.077, 6.25], [6.713, 0.525, 12.552], [5.511, 1.516, 12.822], [4.536, 0.803, 15.713], [9.638, 5.352, 15.487], [8.926, 6.031, 8.115], [8.643, 1.626, 9.052], [3.774, 10.405, 6.83], [1.95, 5.524, 13.743], [7.399, 5.47, 11.907], [4.245, 7.67, 8.061], [7.83, 5.786, 5.749], [5.441, 8.538, 10.406], [1.404, 4.589, 6.613], [1.498, 7.074, 13.416], [0.696, 10.147, 10.816], [8.938, 6.659, 6.604], [8.978, 0.225, 6.832], [1.832, 1.418, 15.884], [2.813, 1.052, 8.911], [0.074, 7.137, 11.067], [2.247, 2.188, 9.922], [8.667, 5.069, 12.886], [3.738, 6.474, 11.555], [6.125, 4.615, 12.32], [8.029, 9.513, 7.39], [9.513, 0.575, 15.77], [9.509, 1.571, 25.232], [4.261, 9.404, 24.131], [0.762, 7.965, 25.655], [6.01, 1.569, 25.232], [0.917, 3.185, 20.043], [9.509, 6.82, 25.23], [4.31, 9.7, 22.023], [2.511, 8.288, 23.838], [7.758, 9.407, 24.134], [2.51, 6.817, 25.228], [2.378, 6.289, 19.591], [0.756, 5.525, 25.597], [0.76, 4.154, 24.129], [9.319, 6.072, 21.462], [7.755, 5.527, 25.604], [2.489, 0.062, 21.461], [9.803, 2.288, 20.859], [7.761, 2.719, 25.658], [5.874, 4.301, 19.974], [6.01, 3.04, 23.842], [7.418, 1.746, 16.09], [7.761, 7.969, 25.658], [4.259, 7.966, 25.656], [7.758, 4.157, 24.132], [4.317, 4.438, 22.095], [7.749, 8.76, 19.531], [6.067, 0.393, 21.516], [0.643, 9.888, 21.978], [2.51, 3.037, 23.837], [4.258, 2.716, 25.656], [4.362, 8.176, 19.791], [7.755, 0.278, 25.606], [9.498, 0.318, 23.647], [7.678, 1.666, 21.916], [0.482, 9.388, 18.494], [0.762, 2.716, 25.656], [2.505, 0.313, 23.646], [2.584, 5.518, 21.483], [0.588, 6.742, 17.663], [9.393, 7.589, 19.91], [8.5, 0.838, 17.529], [4.192, 1.631, 21.241], [9.39, 4.772, 19.926], [2.962, 3.891, 20.119], [0.76, 9.404, 24.13], [9.508, 8.292, 23.842], [6.005, 0.317, 23.646], [0.756, 0.275, 25.599], [4.26, 4.155, 24.129], [2.506, 5.563, 23.645], [7.74, 9.622, 21.931], [2.763, 0.087, 17.903], [6.01, 6.818, 25.231], [6.004, 5.566, 23.644], [6.006, 5.678, 21.566], [8.671, 0.11, 19.698], [0.141, 1.28, 17.883], [4.26, 0.275, 25.602], [0.77, 6.819, 21.472], [6.011, 8.29, 23.843], [5.84, 9.569, 19.941], [9.497, 5.567, 23.645], [7.966, 3.063, 20.384], [9.348, 0.446, 21.557], [9.509, 3.042, 23.842], [2.51, 1.568, 25.229], [0.894, 7.672, 19.549], [4.259, 5.524, 25.601], [7.345, 5.538, 17.595], [7.758, 4.443, 21.965], [0.988, 4.238, 21.844], [7.83, 9.398, 17.705], [4.091, 7.319, 17.994], [2.521, 8.988, 20.111], [2.419, 5.491, 17.544], [0.96, 4.001, 18.174], [1.269, 1.16, 10.758], [6.247, 1.878, 19.995], [1.749, 1.438, 20.307], [5.781, 6.309, 17.456], [4.601, 2.898, 19.97], [4.365, 6.875, 21.291], [4.69, 4.969, 17.281], [7.516, 6.967, 21.482], [3.52, 3.067, 14.301], [1.204, 10.481, 17.295], [3.24, 1.412, 14.837], [4.584, 3.274, 12.392], [6.242, 7.168, 19.126], [4.212, 2.416, 18.44], [9.451, 4.658, 17.678], [9.226, 2.959, 14.474], [5.908, 7.123, 16.016], [8.484, 2.804, 18.411], [0.305, 7.291, 15.427], [9.612, 10.403, 10.92], [1.174, 9.273, 16.014], [2.919, 0.4, 13.544], [2.153, 5.723, 15.356]]}, "structure_after_r2SCAN": {"cell_angstrom": [10.5, 10.5, 31.0], "elements": "Si O O O O O O Si O Si O O Si O Si Si O O O O O O O Si O Si Si Si O Si O O Si O Si O O O Si Si O O O O O O Si Si O O O O O O Si Si O O O O O Si Si O O O O Si O Si O Si O Hf Hf O Hf Hf Hf O O Hf Hf O O Hf Hf O Hf O O O O O O O Hf O Hf Hf O O O Hf O O O O O O Hf O O Hf O O O Hf O O O Hf O O O Hf O Hf O O O O O O O Hf Hf O Hf Hf O O O O O O O Yb O O O O Tc Tc O O O O Tc Tc Yb O O Yb O O O Yb O O O O", "tags": "0001010101010001011001101010100111000001011010011110001100101100101111101222212122212212112121222111122122112211111112222221122111212121122121111111111111111111111111111111", "positions_angstrom": [[4.192, 7.309, 6.464], [10.113, 2.678, 7.14], [5.676, 0.878, 5.342], [3.128, 5.292, 12.465], [7.445, 2.252, 6.847], [4.542, 7.446, 12.534], [2.158, 2.069, 6.618], [5.888, 8.183, 11.943], [2.629, 6.923, 6.236], [9.659, 4.437, 13.854], [1.363, 6.406, 8.564], [2.533, 7.278, 10.729], [7.486, 5.762, 8.798], [6.693, 7.176, 8.685], [5.198, 10.013, 6.161], [8.356, 0.312, 9.97], [8.448, 8.192, 6.597], [7.672, 5.197, 10.282], [7.129, 7.135, 11.963], [10.499, 6.681, 6.197], [5.989, 3.708, 5.474], [0.721, 4.383, 13.326], [1.058, 9.106, 9.53], [3.377, 1.341, 7.414], [8.093, 0.854, 13.22], [1.363, 6.176, 6.936], [8.572, 1.457, 14.608], [5.959, 2.256, 6.224], [6.248, 9.5, 12.769], [1.162, 3.162, 7.3], [6.44, 9.789, 7.182], [9.615, 8.038, 13.505], [1.209, 7.482, 9.813], [1.021, 9.332, 12.101], [8.837, 1.728, 7.444], [5.156, 6.067, 6.104], [8.263, 9.516, 9.0], [6.666, 4.734, 7.844], [5.213, 7.354, 9.302], [0.217, 7.935, 12.37], [4.788, 8.552, 5.558], [3.268, 2.898, 10.849], [4.686, 6.076, 10.233], [4.737, 2.256, 7.324], [7.05, 0.61, 10.856], [1.644, 3.34, 8.855], [6.424, 5.077, 6.25], [6.689, 0.531, 12.444], [5.552, 1.568, 12.838], [4.358, 0.675, 15.507], [9.629, 5.391, 15.198], [8.926, 6.031, 8.115], [8.643, 1.626, 9.052], [3.774, 10.405, 6.83], [1.901, 5.483, 13.556], [7.413, 5.526, 11.866], [4.245, 7.67, 8.061], [7.83, 5.786, 5.749], [5.411, 8.543, 10.404], [1.404, 4.589, 6.613], [1.318, 6.991, 13.244], [0.663, 10.182, 10.757], [8.938, 6.659, 6.604], [8.978, 0.225, 6.832], [1.718, 1.418, 15.242], [2.813, 1.052, 8.911], [0.0, 7.189, 10.915], [2.231, 2.192, 9.904], [8.767, 5.079, 12.685], [3.714, 6.525, 11.493], [6.182, 4.701, 12.42], [8.029, 9.513, 7.39], [9.614, 0.481, 15.46], [9.396, 1.664, 24.603], [4.148, 9.497, 23.502], [0.65, 8.058, 25.026], [5.897, 1.662, 24.603], [0.706, 3.368, 19.521], [9.396, 6.913, 24.602], [4.176, 9.782, 21.369], [2.398, 8.38, 23.209], [7.646, 9.5, 23.505], [2.398, 6.91, 24.599], [2.656, 6.788, 19.019], [0.644, 5.617, 24.968], [0.647, 4.246, 23.5], [9.359, 6.139, 20.898], [7.642, 5.62, 24.975], [2.359, 0.258, 20.877], [9.663, 2.328, 20.288], [7.648, 2.812, 25.029], [5.786, 4.425, 19.394], [5.898, 3.132, 23.213], [7.407, 1.48, 15.748], [7.648, 8.061, 25.029], [4.146, 8.058, 25.028], [7.646, 4.25, 23.503], [4.242, 4.426, 21.351], [7.582, 8.682, 19.207], [5.973, 0.521, 20.925], [0.54, 10.003, 21.354], [2.397, 3.13, 23.208], [4.145, 2.809, 25.027], [4.218, 8.352, 19.523], [7.642, 0.37, 24.977], [9.385, 0.41, 23.018], [7.58, 1.742, 21.396], [0.154, 9.619, 17.972], [0.65, 2.808, 25.027], [2.393, 0.406, 23.017], [2.487, 5.806, 20.889], [0.659, 6.908, 17.298], [9.364, 7.695, 19.459], [8.442, 0.678, 17.215], [4.089, 1.838, 20.868], [9.228, 4.8, 19.39], [2.691, 4.27, 19.499], [0.648, 9.496, 23.501], [9.396, 8.384, 23.214], [5.892, 0.409, 23.017], [0.644, 0.367, 24.97], [4.147, 4.247, 23.5], [2.394, 5.656, 23.016], [7.619, 9.694, 21.378], [2.499, 0.363, 17.448], [5.897, 6.91, 24.602], [5.891, 5.659, 23.016], [6.008, 5.94, 20.918], [8.32, 0.188, 19.25], [-0.002, 1.482, 17.487], [4.148, 0.367, 24.973], [0.804, 6.965, 20.826], [5.898, 8.383, 23.214], [5.747, 9.693, 19.421], [9.385, 5.66, 23.016], [7.81, 3.125, 19.879], [9.237, 0.524, 20.98], [9.397, 3.134, 23.214], [2.397, 1.66, 24.6], [0.824, 7.996, 18.944], [4.147, 5.616, 24.972], [7.311, 5.979, 17.201], [7.596, 4.546, 21.376], [0.764, 4.464, 21.282], [7.748, 9.207, 17.354], [4.505, 8.069, 17.458], [2.417, 9.298, 19.501], [2.285, 5.489, 17.233], [0.7, 4.131, 17.675], [1.204, 1.2, 10.711], [6.019, 2.078, 19.551], [1.699, 1.733, 19.852], [5.714, 6.721, 16.924], [4.429, 3.212, 19.712], [4.222, 7.015, 21.062], [4.568, 5.418, 16.974], [7.604, 7.077, 21.137], [3.6, 3.063, 14.109], [1.012, 10.722, 16.703], [3.288, 1.362, 14.425], [4.686, 3.335, 12.222], [6.045, 7.099, 19.127], [3.919, 2.804, 18.173], [9.119, 4.596, 17.181], [9.2, 2.967, 14.39], [5.868, 7.23, 15.356], [8.236, 2.779, 17.932], [0.197, 7.349, 15.162], [9.573, 10.401, 10.92], [1.176, 9.283, 15.688], [3.104, 0.4, 13.077], [2.131, 5.697, 15.139]]}, "run_times": ["melt and quench of 2 cells with the learned potential PET-MAD, 64 runs (172 atoms): 3,918 to 6,129 s each on 4 vCPUs (AMD EPYC).", "r²SCAN relaxation in VASP, 125 runs (172 atoms): 1,512 to 23,569 s each on 16 vCPUs (AMD EPYC, Intel Xeon).", "HSE06 single point in VASP, 4 runs (172 atoms): 1,584 to 2,868 s each on 16 vCPUs (AMD EPYC).", "r²SCAN relaxation in VASP, with no result as it passed its time limit, 2 runs: 24,004 s each on 16 vCPUs (AMD EPYC)."]}